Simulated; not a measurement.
{"defect": "As in place of In (an antisite)", "place": "6.7 Å into the InAs from interface 2, the lower cation-terminated (001) face of InAs under HfO₂", "stack": "HfO₂ on In-terminated InAs(001)", "series": ["As on the In site of InAs in a stack of HfO₂ on In-terminated InAs(001), by its depth at interface 2, the lower cation-terminated (001) face of InAs under HfO₂"], "model": "The clean cell has 227 atoms and is 12.2 × 12.2 Å in the plane. It repeats 16 Å of InAs and 12 Å of amorphous HfO₂, with no vacuum. The cell is a periodic stack of 16 Å of InAs(001), at its own r²SCAN lattice in the plane, and 12 Å of amorphous HfO₂, of about 9.9 g/cm³. The channel's two faces have 35 In–O and 2 In–H bonds. The film has just enough oxygen to close every shell. The learned potentials NEP89 and PET-MAD melted the film and cooled it over about 160 ps, with restraints that kept the faces' chosen bonds, the layers and a small dipole, and kept it from crystallising. It was chosen from several such quenches for a clean gap and a weak field in the channel, in r²SCAN. r²SCAN made and undid 24 defects in it, to let it settle, and relaxed its atoms and its period. A real interface has many local structures, and this is only one model.", "method": "Plane-wave PAW DFT in our DFT code, with waves that fade out about a cutoff of 510 eV and end at 561, the one k-point (¼, ¼, ¼) and 0.01 eV of Gaussian smearing. The meta-GGA r²SCAN and the screened hybrid HSE06 each relaxed all the atoms, at a fixed lattice. The learned potential PET-MAD, which knows no charge, relaxed 46 starts near this site and proposed 16 forms. Rough neutral single points, and then the relaxed states' orbitals, suggested which charges could be stable with the Fermi level between about -0.3 and 1.1 eV on HSE06's scale below. No charge past ±4 was tried, nor past ±2 in a cell that differs from the clean one only by an O atom or an added H. r²SCAN relaxed the likeliest forms, and some that were built by rule, with the charge +2, +1, 0 or −1. In each charge that it held, it also relaxed any new form among the lowest two that another learned potential found from those forms and 32 or more distortions. That search had two rounds, whose starts and forms are counted together, repeats included. The second had more and other distortions, and handed up to twice as many forms to r²SCAN. HSE06 relaxed the lowest of them and further starts, with the charge +2, +1 or 0. Each charge's lowest state was then solved again, in every functional, with a free spin and a search for lower electronic states. A charge counts only if it stays at the defect. Its periodic images are removed by this study's own solution of Komsa and Pasquarello's model, with a Gaussian charge and a fitted dipole between layers of calculated permittivity, lined up at the far atoms. As a check, HSE06 relaxed each state again in a cell of twice the area, without that search. A layer's band edges are calculated apart, in the same functional on a k-mesh, and lined up by the potential at its inner atoms. They are the bulk material's, and lack a thin layer's confinement, though a monolayer's are those of the lone sheet. A crystal's have r²SCAN's shift from spin–orbit coupling, which nothing else has, and a glass's lie in the tails of its bands. No energy has vibrations or temperature.", "known_errors": "Against 10 measured levels of dangling bonds at Si and SiC under SiO₂, HSE06 was 0.58 eV off on average (28% of the gap). That failed our check, as it did no better between like cases than predicting no change. On Si its +1/0 levels were on average 0.31 eV too low (28%), and its 0/−1 levels 0.13 eV too high (12%). On SiC those of a C adatom over a second-layer C, which may not be the measured centre, were 2.01 eV too high (62%). Against 46 measured levels of main-group defects in bulk crystals, placed in the middle of such stacks' channels, HSE06 gave a value for 43, and was 0.13 eV off on average (7% of the gap). That missed our marks, but beat predicting no change between like cases. Against 24 measured levels of transition metals placed likewise, HSE06 was 0.18 eV off on average (13% of the gap). That passed our check. Against 9 measured levels in insulators, which are less surely assigned, HSE06 gave a value for 7, and was 0.54 eV off on average (8% of the insulator's calculated gap), mostly too low. That missed our marks, but beat predicting no change between like cases. Against 36 measured valence offsets at insulators, HSE06 was 0.73 eV off on average (36% of their size), mostly too low. That missed our marks, but beat predicting no change between like cases. HSE06's isotropic hyperfine couplings were a median of 22% from 9 measured ones. That missed our marks, but beat predicting no change between like cases. A 4×4 k-mesh moved r²SCAN's formation energies of seven defects by up to 0.03 eV (about 1%) in a stack on Si that is 12 Å wide, and a Si vacancy's by 0.18 eV (about 5%) in one of 11 Å. The search for forms had one round unless the method says two, and it can miss a lower one, above all in a glass. After one round, a harder search put some charge over 0.1 eV lower in r²SCAN in 18 of 70 random defects, by 0.55 eV on average (19% of those formation energies) and up to 1.3. After two, a third round did so in 8 of 50 others, by 0.47 eV on average (23% of those formation energies) and up to 1.0. A state with fewer than two unpaired electrons had our DFT code's light search for lower electronic states, and its standard one lowered none of 180 such states. In 139 defects, VASP's r²SCAN levels on the same structures differed by 0.02 eV on average (0.8% of the first layer's HSE06 gap).", "notes": ["At a level outside the gap of InAs, one of the two charges would in time give its carrier to those bands. It stays at the defect here, since this thin cell's gap is wider or its own atoms hold it."], "conventions": "Edges, levels and orbitals count from each functional's own valence edge of InAs, where that layer comes nearest to the defect. A formation energy has the Fermi level there, and exchanges atoms with grey As and tetragonal In. A solid element has its r²SCAN structure, with rVV10 for As, a dense k-mesh, and no spin unless it's Cr, Mn, Fe, Co or Ni. A hybrid's energy for a metal is a doubtful zero, as the program often warned there of an unstable state, and its search lowered Co and Ni by 0.1 to 0.3 eV an atom. Atoms keep their numbers in the clean stack. The near atoms' places count from the defect's centre, with z across the layers. Each is at its periodic image nearest that, so a bond may cross the cell's edge. An IAO charge is an atom's charge in our DFT code's intrinsic atomic orbitals. A distortion includes any shift of whole layers against each other, which so small a cell can exaggerate.", "the_site_in_the_clean_stack_in_HSE06": {"atoms": [{"atom": "In36", "bonds_angstrom": ["As 2.628", "As 2.636", "As 2.638", "As 2.651"], "bond_angles_degrees": [106.7, 107.8, 108.6, 110.3, 111.6, 111.8], "iao_charge": 0.26}]}, "band_edges_eV": {"HSE06": {"InAs": {"valence": 0.0, "conduction": 0.25}, "amorphous HfO₂": {"valence": -2.08, "conduction": 3.48}}, "HISS": {"InAs": {"valence": 0.0, "conduction": 0.55}, "amorphous HfO₂": {"valence": -2.55, "conduction": 3.81}}, "TASK": {"InAs": {"valence": 0.0, "conduction": 0.57}, "amorphous HfO₂": {"valence": -1.63, "conduction": 3.68}}, "r²SCAN": {"InAs": {"valence": 0.0, "conduction": -0.02}, "amorphous HfO₂": {"valence": -1.58, "conduction": 2.87}}}, "lowest held charges as the Fermi level rises through the gap of InAs": {"HSE06": ["+2"], "HISS": ["+2", "+1"], "TASK": ["+2", "+1", "0"], "r²SCAN": ["+2"]}, "charge_transition_levels": [{"charges": "+2/+1", "eV": {"HSE06": 0.31, "HISS": 0.45, "TASK": 0.29, "r²SCAN": 0.06}, "against InAs": {"over the conduction edge": ["HSE06", "r²SCAN"], "in the gap": ["HISS", "TASK"]}, "in_HSE06": {"both_charges_can_be_the_lowest": true, "mass_weighted_distortion_angstrom_root_u": 2.9, "from the edges of InAs, eV": {"over_valence": 0.31, "under_conduction": -0.07}, "from the edges of amorphous HfO₂, eV": {"over_valence": 2.39, "under_conduction": 3.16}, "at the fixed atoms of charge +2": {"vertical_level_eV": 0.52, "relaxation_energy_eV": 0.2}, "at the fixed atoms of charge +1": {"vertical_level_eV": 0.09, "relaxation_energy_eV": 0.23}, "eV in a cell of twice the area": 0.3}}, {"charges": "+1/0", "eV": {"HSE06": 0.57, "HISS": 0.74, "TASK": 0.57, "r²SCAN": 0.36}, "against InAs": {"over the conduction edge": ["HSE06", "HISS", "r²SCAN"], "in the gap": ["TASK"]}, "in_HSE06": {"both_charges_can_be_the_lowest": true, "mass_weighted_distortion_angstrom_root_u": 2.6, "from the edges of InAs, eV": {"over_valence": 0.57, "under_conduction": -0.33}, "from the edges of amorphous HfO₂, eV": {"over_valence": 2.65, "under_conduction": 2.9}, "at the fixed atoms of charge +1": {"vertical_level_eV": 0.73, "relaxation_energy_eV": 0.16}, "at the fixed atoms of charge 0": {"vertical_level_eV": 0.4, "relaxation_energy_eV": 0.17}, "eV in a cell of twice the area": 0.56}}], "U = E(q+1) + E(q−1) − 2E(q), in eV, by q": {"+1": {"HSE06": 0.26, "HISS": 0.29, "TASK": 0.28, "r²SCAN": 0.29}}, "charge_states": [{"charge": "+2", "formation_energy_eV": {"HSE06": 1.24, "HISS": 1.27, "r²SCAN": 1.7}, "in_HSE06": {"net_spin_moment_mu_B": 0, "atoms": [{"atom": "As228", "bonds_angstrom": {"As27": 2.489, "As26": 2.491, "As41": 2.494, "As44": 2.503}, "bond_angles_degrees": [106.5, 108.8, 109.4, 110.0, 110.8, 111.2], "iao_charge": 0.33}], "new_bonds_angstrom": {"As26–As228": 2.49, "As27–As228": 2.49, "As41–As228": 2.49, "As44–As228": 2.5}, "largest_move_of_a_host_atom_angstrom": {"within 5 Å": 0.16, "beyond": 0.22}, "localised_orbitals": [{"eV": 0.46, "spin": "both", "filling": 0.0, "share_on_the_near_atoms": 0.69, "largest_shares": {"As26": 0.12, "As27": 0.12, "As44": 0.11, "As228": 0.1}}], "included_correction_for_periodic_images_eV": 0.2, "near_atoms_angstrom": {"As228": [-0.01, 0.0, 0.0], "As26": [1.42, -1.41, -1.47], "As27": [-1.44, 1.37, -1.5], "As44": [1.46, 1.44, 1.42], "As41": [-1.46, -1.43, 1.45], "In20": [0.15, 3.05, -2.9], "In35": [-3.02, 3.03, 0.0], "In37": [3.04, -3.02, 0.04], "In33": [-3.02, -3.05, -0.13], "In50": [0.06, -3.0, 3.07], "In23": [3.05, 0.14, -3.02], "In52": [-0.02, 3.03, 3.05], "In55": [3.03, -0.04, 3.07], "In51": [-3.03, 0.11, 3.1], "In18": [-0.02, -3.02, -3.15], "In39": [3.14, 3.05, -0.02], "In19": [-3.16, -0.09, -3.21]}}, "change of HSE06's formation energy in a cell of twice the area, eV": 0.01, "higher_forms_without_the_electronic_search": {"r²SCAN": [{"eV_higher": 1.02, "net_spin_moment_mu_B": 0, "new_bonds_angstrom": {"As26–As228": 2.48, "As27–As41": 2.52, "As41–As228": 2.41, "As44–As228": 2.5}, "broken_bonds_angstrom": {"As41–In50": 4.39}}, {"eV_higher": 1.18, "net_spin_moment_mu_B": 0, "new_bonds_angstrom": {"As26–As44": 2.51, "As26–As228": 2.4, "As27–As228": 2.48, "As41–As228": 2.49}, "broken_bonds_angstrom": {"In18–As26": 4.45}}, {"eV_higher": 1.22, "net_spin_moment_mu_B": 0, "new_bonds_angstrom": {"As26–As228": 2.49, "As27–As228": 2.48, "As41–As44": 2.51, "As41–As228": 2.4}, "broken_bonds_angstrom": {"In33–As41": 4.59}}]}}, {"charge": "+1", "formation_energy_eV": {"HSE06": 1.55, "HISS": 1.72, "r²SCAN": 1.76}, "in_HSE06": {"net_spin_moment_mu_B": 1, "atoms": [{"atom": "As228", "bonds_angstrom": {"As41": 2.549, "As27": 2.554, "As26": 2.573, "As44": 2.589}, "bond_angles_degrees": [107.5, 108.1, 108.8, 109.4, 111.0, 112.1], "iao_charge": 0.26}], "new_bonds_angstrom": {"As26–As228": 2.57, "As27–As228": 2.55, "As41–As228": 2.55, "As44–As228": 2.59}, "largest_move_of_a_host_atom_angstrom": {"within 5 Å": 0.11, "beyond": 0.08}, "hirshfeld_spins": {"As26": 0.15, "As44": 0.15, "As27": 0.15, "As41": 0.12}, "hyperfine_couplings_MHz": [{"atom": "As228", "isotope": "As-75", "isotropic": 2550.6, "principal_values": [2545.5, 2546.5, 2559.8]}, {"atom": "As26", "isotope": "As-75", "isotropic": 224.3, "principal_values": [170.5, 172.1, 330.2]}, {"atom": "As44", "isotope": "As-75", "isotropic": 198.0, "principal_values": [144.9, 146.2, 303.0]}, {"atom": "As27", "isotope": "As-75", "isotropic": 175.4, "principal_values": [122.6, 124.6, 279.0]}], "localised_orbitals": [{"eV": 0.16, "spin": "up", "filling": 1.0, "share_on_the_near_atoms": 0.72, "largest_shares": {"As26": 0.13, "As44": 0.13, "As27": 0.13, "As228": 0.1}}, {"eV": 0.69, "spin": "down", "filling": 0.0, "share_on_the_near_atoms": 0.68, "largest_shares": {"As26": 0.12, "As27": 0.12, "As44": 0.11, "As228": 0.09}}], "included_correction_for_periodic_images_eV": 0.05, "near_atoms_angstrom": {"As228": [0.0, 0.0, 0.0], "As41": [-1.49, -1.44, 1.49], "As27": [-1.52, 1.39, -1.52], "As26": [1.48, -1.46, -1.51], "As44": [1.51, 1.48, 1.49], "In20": [0.11, 3.02, -2.88], "In33": [-3.0, -3.04, -0.1], "In50": [0.04, -2.99, 3.06], "In35": [-3.03, 3.03, -0.02], "In37": [3.06, -3.02, 0.0], "In23": [3.06, 0.1, -3.02], "In52": [0.02, 3.04, 3.06], "In51": [-3.03, 0.1, 3.1], "In55": [3.05, -0.01, 3.08], "In18": [0.03, -3.02, -3.14], "In39": [3.14, 3.05, 0.02], "In19": [-3.15, -0.06, -3.2]}}, "change of HSE06's formation energy in a cell of twice the area, eV": -0.01, "higher_forms_without_the_electronic_search": {"r²SCAN": [{"eV_higher": 0.96, "net_spin_moment_mu_B": 1, "new_bonds_angstrom": {"As26–As228": 2.5, "As41–As228": 2.5, "As44–As228": 2.49}}, {"eV_higher": 1.06, "net_spin_moment_mu_B": 1, "new_bonds_angstrom": {"As26–As228": 2.5, "As27–As228": 2.47, "As41–As228": 2.48}}]}}, {"charge": "0", "formation_energy_eV": {"HSE06": 2.12, "HISS": 2.46, "r²SCAN": 2.12}, "in_HSE06": {"net_spin_moment_mu_B": 0, "atoms": [{"atom": "As228", "bonds_angstrom": {"As41": 2.583, "As27": 2.597, "As26": 2.634, "As44": 2.648}, "bond_angles_degrees": [106.5, 108.5, 108.7, 108.8, 111.0, 113.3], "iao_charge": 0.22}], "new_bonds_angstrom": {"As26–As228": 2.63, "As27–As228": 2.6, "As41–As228": 2.58, "As44–As228": 2.65}, "largest_move_of_a_host_atom_angstrom": {"within 5 Å": 0.09, "beyond": 0.04}, "localised_orbitals": [{"eV": 0.46, "spin": "both", "filling": 1.0, "share_on_the_near_atoms": 0.71, "largest_shares": {"As26": 0.14, "As44": 0.13, "As27": 0.13, "As228": 0.1}}], "included_correction_for_periodic_images_eV": 0.0, "near_atoms_angstrom": {"As228": [0.0, 0.0, 0.0], "As41": [-1.51, -1.45, 1.52], "As27": [-1.59, 1.39, -1.52], "As26": [1.53, -1.51, -1.53], "As44": [1.55, 1.5, 1.54], "In20": [0.06, 2.98, -2.85], "In33": [-2.99, -3.03, -0.08], "In50": [0.03, -2.99, 3.05], "In35": [-3.04, 3.03, -0.04], "In23": [3.06, 0.06, -3.02], "In37": [3.07, -3.04, -0.03], "In52": [0.06, 3.05, 3.06], "In51": [-3.03, 0.09, 3.1], "In55": [3.07, 0.02, 3.09], "In18": [0.08, -3.03, -3.14], "In39": [3.14, 3.04, 0.06], "In19": [-3.16, -0.04, -3.2]}}, "change of HSE06's formation energy in a cell of twice the area, eV": -0.02, "higher_forms_without_the_electronic_search": {"r²SCAN": [{"eV_higher": 0.24, "net_spin_moment_mu_B": 0, "new_bonds_angstrom": {"As26–As228": 2.49, "As27–As228": 2.47, "As41–As228": 2.48}}, {"eV_higher": 0.32, "net_spin_moment_mu_B": 0, "new_bonds_angstrom": {"As27–As228": 2.49, "As41–As228": 2.48, "As44–As228": 2.51}}, {"eV_higher": 0.41, "net_spin_moment_mu_B": 0, "new_bonds_angstrom": {"As26–As228": 2.48, "As27–As228": 2.49, "As44–As228": 2.5}}]}}], "to_add_to_HSE06's_formation_energies_eV": {"with In from InAs that is in equilibrium with the element As": -0.72, "with As from InAs that is in equilibrium with the element In": 0.72}, "charges_tried_and_not_held": {"r²SCAN": {"−1": "an electron lay in the stack's own empty states, wholly or in part"}}, "agreement_of_the_functionals": {"formation_energies_of_one_sign": "3 of 3"}, "run_times": ["r²SCAN relaxation in our DFT code (227 atoms): 196 s on 16 vCPUs (AMD EPYC).", "search of the defect's forms with the learned potential PET-MAD, 2 runs (227 atoms): 97 to 150 s each on 16 vCPUs (Intel Xeon).", "r²SCAN single point with a search for lower states in our DFT code (227 atoms): 218 s on 32 vCPUs (AMD EPYC).", "r²SCAN rough single points on the proposed forms in our DFT code, 2 runs (227 atoms): 252 to 270 s each on 16 vCPUs (AMD EPYC, Intel Xeon).", "r²SCAN relaxation in our DFT code, 20 runs (227 atoms): 14 to 28 s each on one H100.", "relaxations with a learned potential, and not DFT, 6 runs (227 atoms): 6 to 12 s each on one shared H100.", "r²SCAN single point with a search for lower states in our DFT code, 3 runs (227 atoms): 25 to 38 s each on one H100.", "HSE06 relaxation in our DFT code (227 atoms): 31 s on one H200.", "HSE06 single point with a search for lower states in our DFT code (227 atoms): 84 s on one H200.", "HSE06 relaxation in our DFT code, 6 runs (227 to 454 atoms): 26 to 179 s each on one H100.", "HSE06 single point with a search for lower states in our DFT code, 7 runs (227 atoms): 77 to 92 s each on one H100.", "HISS single point with a search for lower states in our DFT code, 3 runs (227 atoms): 104 to 147 s each on one H100.", "HISS single point with a search for lower states in our DFT code (227 atoms): 124 s on one H200.", "TASK single point with a search for lower states in our DFT code, 3 runs (227 atoms): 22 to 42 s each on one H100.", "TASK single point with a search for lower states in our DFT code (227 atoms): 225 s on 32 vCPUs (AMD EPYC).", "HSE06 relaxation in our DFT code (454 atoms): 1,822 s on 60 vCPUs (AMD EPYC)."]}